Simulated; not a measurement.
{"formula": "BaDy2MnO5", "space_group": "Pnma", "property": "refractive index and optical absorption", "method": {"name": "r²SCAN+U by independent particles, moved to HSE06's gap, without excitons, local fields, phonons or spin–orbit coupling", "program": "our DFT code", "known_error": "We have no test on magnets or with 4f electrons held in the core, and in our tests on 54 other crystals with direct gaps over 1.2 eV, it missed the refractive index measured below the gap by 3% on average."}, "notes": ["In a magnet one shift for all transitions is crude, and those within an ion's own shell, which colour many such crystals, are missing. The 4f electrons of Dy are held in the core, so every transition from or to them is missing, and the real crystal can absorb light below these onsets.", "The onsets share the error of HSE06's gap. In our tests on 44 magnetic insulators of 3d metals, HSE06 missed the measured gap, mostly an edge of absorption, by 0.7 eV on average, and was usually too wide.", "Coordinates of k are in the reciprocal axes of the conventional cell.", "The remaining notes are on the crystal's structure and ground state.", "Dy is calculated as trivalent, with its 4f electrons held in the core, so their moment and levels are left out. Its PAW file is pslibrary's, regenerated with an added f projector that was set by agreement with VASP.", "In our tests on oxides of divalent Mn or Ni, the gap in r²SCAN with a U was mostly too narrow, by up to 1.8 eV.", "r²SCAN+U can choose the wrong magnetic order, or give one to a crystal that really has none."], "caution": "Some of these results are doubtful; see the notes after them.", "structure": {"cell": {"a": 12.4, "b": 5.75, "c": 7.126}, "sites": [["Ba", "4c", 0.1006, 0.25, 0.0819], ["Dy", "4c", 0.2066, 0.25, 0.6243], ["Dy", "4c", 0.4257, 0.25, 0.9012], ["Mn", "4c", 0.3479, 0.25, 0.3087], ["O", "4c", 0.3989, 0.25, 0.5786], ["O", "8d", 0.0649, 0.4991, 0.6639], ["O", "8d", 0.2243, -0.0007, 0.3624]], "relaxed_in": "r²SCAN+U (U = 1.7 eV on Mn)", "starting_structure": "a measured one from the Crystallography Open Database"}, "values": {"refractive_index_at_long_wavelengths": 2.01, "electronic_permittivity": 4.05, "refractive_index_at_589_nm": 2.05, "refractive_index_at_589_nm_by_polarisation": {"along a": 2.06, "along b": 2.04, "along c": 2.07}, "birefringence_at_long_wavelengths": 0.026, "birefringence_at_589_nm": 0.03, "abbe_number": 35, "onset_of_direct_absorption_at_1_per_μm_eV": 4.35, "onset_above_band_gap_eV": 1.47, "onset_of_direct_absorption_at_10_per_μm_eV": 5.32, "direct_absorption_at_589_nm_per_μm": 0, "efficiency_of_an_ideal_solar_cell_0.5_μm_thick_by_direct_absorption_percent": 0.5}, "ground_state": {"method": "r²SCAN+U", "program": "our DFT code", "energy_above_hull_meV_per_atom": 0, "magnetic_order_without_4f_moments": "antiferromagnetic"}, "notes_on_the_results": {"notes": ["Every transition is moved up by 0.93 eV, which makes the least direct gap 2.89 eV, as in HSE06. That is also its band gap, to within 0.02 eV.", "The transition across r²SCAN+U's least direct gap, at the zone-boundary point k = (0.5, 0, 0), is forbidden or nearly so: its Kane energy 2|p|²/m is under 0.01 eV. No transition at that point up to 3.0 eV higher has a mean Kane energy of 1 eV.", "Direct absorption that is under 1 per μm, but can still matter in a thick piece, begins at the least direct gap of 2.89 eV.", "Some polarisation reaches 1 per μm at 3.59 eV, but from 3.70 to 4.15 eV none does, and only at 4.40 eV do they all. By axis, it is first reached at 4.28 eV along a, 3.59 eV along b and 4.16 eV along c. In between, the strongest absorption falls back to 0.40 per μm, at 4.04 eV.", "Sunlight (AM1.5G) offers 2.5 mA/cm² above the band gap of 2.88 eV, of which a film 500 nm thick on a mirror, with no reflection at its front, absorbs 0.2. With only the radiative loss of a perfect absorber with that gap, a film's efficiency would be 0.5%.", "A weaker band lies below the main absorption, and the onset at 1 per μm may be either's.", "The remaining notes are on the crystal's structure and ground state.", "In rougher runs, whose k-points may differ, another magnetic order lies level with the one that is given, and has a gap in r²SCAN+U that is about 0.3 eV wider."]}, "run_times": {"this_property": ["Our DFT code, HSE06 single point with band energies (36 atoms, 18 k-points, bands at 7 k-points, spin-polarised): 14 min on 32 vCPUs (Intel Xeon).", "Our DFT code, r²SCAN+U single point with independent-particle optics (36 atoms, 80 k-points, 40-point k-mesh for the optics, 342 bands, k·p interpolation between the k-points, spin-polarised): 3.8 min on 16 vCPUs (AMD EPYC).", "Our DFT code, r²SCAN+U single point with independent-particle optics (36 atoms, 80 k-points, 1 k-point for the optics, 131 empty bands, spin-polarised): 2.6 min on 16 vCPUs (AMD EPYC).", "Together these used 9.5 vCPU-hours."]}}